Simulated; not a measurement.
{"formula": "LiTlAg2Br6", "space_group": "R3", "property": "orbital make-up of the electronic states", "method": {"name": "r²SCAN+rVV10, with Löwdin's projections of the states", "program": "our DFT code", "known_error": "In our tests on 61 crystals, our DFT code and VASP agreed within 0.05 eV on a centre and 1 point on a share nine times in ten, but another choice of orbitals often changes a share by 10 to 60% of itself, and typically moves a centre by 0.1 eV, or by 0.3 for an early metal's d and 0.7 for a metal's p."}, "notes": ["Our DFT code projects the states on free atoms' orbitals, made orthogonal by Löwdin's method, and our own script averages over energy, so counts and shares are approximate.", "A shell's centre is the mean energy of the middle 80% of its filled states, over all its element's atoms, and its marks are the means around their 10% and 90% points. Its count includes its share of the bonds, so a formally empty shell has one too.", "Energies are from the valence-band top, and states are counted down to −12 eV, or −17 for Tl 6s, Tl 6p and Br 4p. A shell may have gaps between its marks, so its centre is a mean and needn't be a level. Weight in a distant band can pull a mark far out, and the centre too.", "The shares of the highest filled and the lowest empty state are means over any states that are degenerate with them. Those within 0.3 eV can differ, since a flatter band nearby can outweigh that state.", "The rest of the states lies in shells that aren't named, such as most elements' outer s, or in no orbital, as between the atoms. Most metals' empty p shells aren't projected on, so their neighbours' counts and shares take in part of that weight.", "These states are calculated without spin–orbit coupling, which would split Br 4p and Tl 6p.", "The remaining notes are on the crystal's structure and ground state.", "r²SCAN+rVV10 puts Cu's and Ag's filled d levels too high, so such a compound's gap is typically 1 to 2 eV too narrow, and can close."], "values": {"filled_shells": {"Tl 6s": {"electrons_per_atom": 1.2, "centre_eV": -6.45, "lower_mark_eV": -10.8, "upper_mark_eV": -4.5}, "Tl 6p": {"electrons_per_atom": 1.4, "centre_eV": null, "lower_mark_eV": null, "upper_mark_eV": -2.2}, "Ag 4d": {"electrons_per_atom": 9.9, "centre_eV": -2.2, "lower_mark_eV": -3.5, "upper_mark_eV": -0.6}, "Br 4p": {"electrons_per_atom": 5.4, "centre_eV": -2.41, "lower_mark_eV": -4.1, "upper_mark_eV": -0.7}}, "shares_within_0.3_eV_of_the_valence_band_top_percent": {"Br 4p": 59, "Ag 4d": 39, "the rest": 1}, "shares_within_0.3_eV_of_the_conduction_band_bottom_percent": {"Br 4p": 49, "Tl 6s": 34, "Ag 4d": 2, "the rest": 14}, "shares_of_the_highest_filled_state_percent": {"Br 4p": 60, "Ag 4d": 39, "the rest": 1}, "shares_of_the_lowest_empty_state_percent": {"Br 4p": 41, "Tl 6s": 34, "Ag 4d": 2, "the rest": 24}}, "structure": {"cell": {"a": 7.029, "c": 18.792}, "sites": [["Li", "3a", 0, 0, 0], ["Tl", "3a", 0, 0, 0.4898], ["Ag", "3a", 0, 0, 0.2893], ["Ag", "3a", 0, 0, 0.7947], ["Br", "9b", 0.0259, 0.6803, 0.0644], ["Br", "9b", 0.0327, 0.3464, 0.5678]], "relaxed_in": "r²SCAN+rVV10", "starting_structure": "a calculated one from the Alexandria database"}, "ground_state": {"method": "r²SCAN+rVV10", "program": "our DFT code", "energy_above_hull_meV_per_atom": 24, "magnetic_order": "none"}, "notes_on_the_results": {"notes": ["Part of Tl 6p lies far down, among the s bands, which pull its lower mark down to −14.7 eV, and can pull its centre too, which comes out at −6.95 eV, so neither is given as a value."]}, "run_times": {"this_property": ["Our DFT code, r²SCAN+rVV10 single point with density of states (10 atoms, 5×5×5 k-mesh, 10×10×10 k-mesh for the density of states): 62 s on 16 vCPUs (Intel Xeon)."]}}